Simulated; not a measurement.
{"formula": "Sr2Pd2Sb", "space_group": "C2/c", "property": "Mössbauer parameters", "of": {"nucleus": "121Sb"}, "method": {"name": "r²SCAN+rVV10", "program": "dft", "known_error": "In our tests its isomer shifts missed 16 measured ones by 0.5 mm/s on average, and its quadrupole couplings missed 83 measured ones of various elements, three of them Sb's, by 10% in the median."}, "notes": ["The parameters are for atoms at rest. Velocities are for the γ ray of 37.13 keV. The coupling is eQVzz, for the ground level's tabulated quadrupole moment Q of −543 mb (Stone, IAEA, INDC(NDS)-0833, 2021).", "The isomer shift is against InSb, from the density at the nucleus by a straight line that is fitted to the measured shifts of 16 sites. In our tests that line put InSb itself at +0.47 mm/s, and not at zero. How well it ranks similar crystals hasn't been tested.", "Spin–orbit coupling is left out, which can move the gradients at and beside Sb. In our tests it moved some heavy elements' by next to nothing, and Bi's in Bi₂Se₃ by over half."], "values": {"sites": {"Sb": {"isomer_shift_mm_per_s": 1.56, "quadrupole_coupling_mm_per_s": -5.19, "Vzz_1e21_V_per_m2": 11.8, "asymmetry": 0.35, "Vzz_axis": "at 82° to its shortest bond (to Pd)"}}}, "structure": {"cell": {"a": 10.147, "b": 5.891, "c": 8.494, "beta": 103.39}, "sites": [["Sr", "8f", 0.1492, 0.1449, 0.1508], ["Pd", "8f", 0.1306, 0.3748, 0.4931], ["Sb", "4e", 0, 0.6604, 0.25]], "relaxed_in": "r²SCAN+rVV10", "starting_structure": "a calculated one from the Alexandria database"}, "ground_state": {"method": "r²SCAN+rVV10", "program": "dft", "energy_above_hull_meV_per_atom": 57, "magnetic_order": "none"}, "notes_on_the_results": {"notes": ["By Löwdin's projections, Sb's valence shell holds 1.45 s and 3.67 p electrons, of which the p orbital along the axis of Vzz holds 1.14 electrons, and the two across it 1.27 each on average. These counts move charge from anions to cations, so they compare only between sites with like neighbours, and to about 0.03 electron. In our tests an imbalance of under 0.2 electron followed the gradient poorly. In a few test crystals an s electron was worth about −19 mm/s of shift, and a p electron +1."]}, "run_times": {"this_property": ["r²SCAN+rVV10 single point with electric field gradients, 2 runs (10 atoms): 23 s (784 k-points) and 37 s (1,568 k-points) on 16 vCPUs (AMD EPYC).", "r²SCAN+rVV10 single point (10 atoms, 405 k-points): 21 s on 16 vCPUs (AMD EPYC).", "Together these used 22 vCPU-minutes."]}}